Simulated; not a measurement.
{"formula": "Lu2Zn17", "space_group": "P6_3/mmc", "property": "relaxed structure and formation energy", "method": {"name": "r²SCAN", "program": "dft", "known_error": "On alloys and other crystals with few anions or none in our tests, it missed measured formation enthalpies by 0.05 eV per atom and volumes by 1.5% on average. Its competing phases and elements may have used any of our builds. Put on one zero, their energies agreed within 0.13 meV per atom in nine of ten, but about one magnetic run in fifty ended in another state."}, "notes": ["A learned potential took the relaxation's first steps, and DFT finished it. No distortion of lower symmetry was looked for, except any that an order of spins or orbitals brings, so the crystal may be unstable against one.", "The hull is built from a list of measured and predicted phases of these elements, in the same method. Most of those were relaxed by a learned potential and then loosely by DFT, which in a few left the potential's cell as it was.", "The states at the Fermi level are averaged over about 0.1 eV.", "A label such as Lu1 counts that element's sites, in the structure's order.", "The formation energy is relative to hcp Lu (ferromagnetic in r²SCAN, unlike the real metal; the moments lower that metal by about 25 meV per Lu atom) and hcp Zn."], "values": {"formation_energy_eV_per_atom": -0.237, "energy_above_hull_meV_per_atom": 0, "cohesive_energy_eV_per_atom": 2.01, "band_gap_eV": 0.0, "states_at_fermi_level_per_eV_per_atom": 0.24, "unenhanced_sommerfeld_coefficient_mJ_per_K2_per_mol_of_atoms": 0.56, "density_g_per_cm3": 8.43, "volume_Å3_per_atom": 15.15, "magnetic_order": "none", "dimensions_of_bonding": 3, "is_polar": false, "nearest_neighbours_Å": {"Zn–Zn": 2.49, "Lu–Zn": 3.01}, "neighbours": {"Lu1": "18 Zn (6 at 3.07, 6 at 3.16 and 6 at 3.39 Å)", "Lu2": "20 Zn at 3.01 to 3.33 Å", "Zn1": "13 Zn at 2.57 to 2.93 Å and 1 Lu at 3.01 Å", "Zn2": "10 Zn (4 at 2.55, 4 at 2.58 and 2 at 2.68 Å) and 2 Lu at 3.33 Å [icosahedron]", "Zn3": "10 Zn at 2.55 to 2.93 Å and 2 Lu at 3.07 and 3.12 Å", "Zn4": "9 Zn at 2.49 to 2.81 Å and 3 Lu (1 at 3.16, 1 at 3.27 and 1 at 3.39 Å) [distorted icosahedron]"}, "lowest_mixture_of_other_formulas": [{"formula": "Lu3Zn22", "space_group": "I4_1/amd", "share_of_atoms": 0.598, "formation_energy_eV_per_atom": -0.252, "structure_is_by_analogy": true}, {"formula": "LuZn11", "space_group": "Pm-3m", "share_of_atoms": 0.402, "formation_energy_eV_per_atom": -0.199, "structure_is_by_analogy": true}], "energy_above_that_mixture_meV_per_atom": -6}, "measured": ["Measured on Lu2Zn17 (R-3m): volume 15.85 Å³/atom (diffraction)."], "structure": {"cell": {"a": 8.798, "c": 8.592}, "sites": [["Lu", "2b", 0, 0, 0.25], ["Lu", "2c", "1/3", "2/3", 0.25], ["Zn", "4f", "1/3", "2/3", 0.6002], ["Zn", "6g", 0.5, 0, 0], ["Zn", "12j", 0.3657, 0.0368, 0.25], ["Zn", "12k", 0.162, 0.324, 0.0208]], "relaxed_in": "r²SCAN", "before_relaxation": {"source": "a calculated one from the Materials Project", "space_group": "P6_3/mmc", "cell": {"a": 8.978, "c": 8.65}, "sites": [["Lu", "2b", 0, 0, 0.25], ["Lu", "2c", "1/3", "2/3", 0.25], ["Zn", "4f", "1/3", "2/3", 0.5974], ["Zn", "6g", 0.5, 0, 0], ["Zn", "12j", 0.359, 0.0286, 0.25], ["Zn", "12k", 0.1619, 0.3238, 0.0156]]}}, "notes_on_the_results": {"notes": ["Another structure of this formula, a measured one (COD 1522907) in space group R-3m, lies 2 meV per atom below the crystal, which counts as a tie, and has nearly the same volume.", "The relaxed crystal is itself among the listed phases, one from the Materials Project, and the Materials Project or the COD lists a sample in its space group.", "No lower state came from starting with parallel spins."]}, "run_times": {"relaxation_and_ground_state": ["The learned potential PET-MAD, first guess at the structure, which DFT may not use (38 atoms): 17 s on 4 vCPUs (AMD EPYC).", "r²SCAN single point, 2 runs (38 atoms): 68 s (4×4×4 k-mesh, light settings) and 95 s (3×3×3 k-mesh, spin-polarised) on 4 vCPUs (Intel Xeon).", "r²SCAN single point, 3 runs (38 atoms): from 25 s (6×6×6 k-mesh) to 28 s (4×4×4 k-mesh, spin-polarised, light settings) on 16 vCPUs (Intel Xeon), summing to 80 s.", "r²SCAN relaxation (38 atoms, 5×5×5 k-mesh, 5 steps): 44 s on 16 vCPUs (Intel Xeon).", "r²SCAN single point with band energies (38 atoms, 5×5×5 k-mesh, bands at 58 k-points): 66 s on 16 vCPUs (Intel Xeon).", "Together these used 63 vCPU-minutes."]}}